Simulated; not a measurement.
{"formula": "Ba2Pd6SbAs", "space_group": "R-3m", "property": "electric field gradients and quadrupole couplings", "method": {"name": "r²SCAN", "program": "dft", "known_error": "In our tests on 74 crystals, 83 quadrupole couplings of various elements lay typically 10% from the measured ones, and within 25% four times in five, though small ones can be far off."}, "notes": ["The gradients are for atoms at rest. Vzz is the tensor's principal value of largest size. A coupling is the size of eQVzz/h, for the isotope's tabulated quadrupole moment Q (Stone, IAEA, INDC(NDS)-0833, 2021).", "Spin–orbit coupling is left out, which can move the gradients at and beside Sb. In our tests it moved some heavy elements' by next to nothing, and Bi's in Bi₂Se₃ by over half."], "caution": "Some of these results are doubtful; see the notes after them.", "values": {"sites": {"Ba": {"Vzz_1e21_V_per_m2": -2.53, "asymmetry": 0.0, "isotope": "137Ba", "quadrupole_coupling_size_MHz": 14.4, "highest_NQR_line_MHz": 7.21}, "Pd": {"Vzz_1e21_V_per_m2": null}, "Sb": {"Vzz_1e21_V_per_m2": -9.19, "asymmetry": 0.0, "isotope": "121Sb", "quadrupole_coupling_size_MHz": 121, "highest_NQR_line_MHz": 36.2}, "As": {"Vzz_1e21_V_per_m2": 5.8, "asymmetry": 0.0, "Vzz_axis": "along c", "isotope": "75As", "quadrupole_coupling_size_MHz": 43.6, "highest_NQR_line_MHz": 21.8}}}, "structure": {"cell": {"a": 6.737, "c": 17.534}, "sites": [["Ba", "6c", 0, 0, 0.2818], ["Pd", "18h", 0.1398, 0.8602, 0.1163], ["Sb", "3a", 0, 0, 0], ["As", "3b", 0, 0, 0.5]], "relaxed_in": "r²SCAN", "starting_structure": "a calculated one from the Alexandria database"}, "ground_state": {"method": "r²SCAN", "program": "dft", "energy_above_hull_meV_per_atom": 48, "magnetic_order": "none"}, "notes_on_the_results": {"notes": ["In 10²¹ V/m², Vzz comes out as +6.79 (asymmetry 1.00) at Pd. That isn't given as a value, since it's what is left of large parts that cancel, on which our codes have disagreed.", "By Löwdin's projections, As's p orbital along the axis of Vzz holds 1.23 electrons, and the two across it 1.25 each on average. These counts move charge from anions to cations, so they compare only between sites with like neighbours, and to about 0.03 electron. In our tests an imbalance of under 0.2 electron followed the gradient poorly.", "At Ba and Sb, a coarser mesh of k-points may change the gradient by up to a quarter, or by 0.04 × 10²¹ V/m² where it is small.", "Where the asymmetry is near 1, Vzz's sign and axis say little."]}, "run_times": {"this_property": ["r²SCAN single point with electric field gradients, 2 runs (10 atoms): 13 s (1,024 k-points) and 23 s (12×12×12 k-mesh) on 16 vCPUs (AMD EPYC).", "r²SCAN single point (10 atoms, 432 k-points): 34 s on 4 vCPUs (AMD EPYC).", "Together these used 12 vCPU-minutes."]}}